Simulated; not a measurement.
{"formula": "SiC", "space_group": "P6_3mc", "property": "a dopant's or impurity's charge states, levels and formation energy", "of": {"defect": "Ru on Si's site", "site": ["Si", "2b", "1/3", "2/3", 0.2501]}, "series": ["Guests on Si's site in SiC (P6_3mc)", "Ru on Si's site in different crystals"], "results": {"r²SCAN": {"method": {"name": "r²SCAN supercell at one k-point, searched from several starting structures in PBEsol, corrected for its size, and set against HSE06's band edges, with the energies of the states that are stable or nearly so from a larger supercell of 184 atoms", "program": "VASP 6.6.1 for the supercells and the alignment of the band edges, and our DFT code for the host's permittivities, gap in HSE06 and competing phases, with our own scripts for the search, the relaxations and the size correction", "known_error": "As it's run here, against 33 measured levels of 4d and 5d metals on a site (21 in Si or Ge), this method was 0.18 eV off on average, or 14% of the gap (35% at worst), and mostly too high, where guessing mid-gap is 26% off. Any that it didn't find in the gap (5) count as at its edge. That passed our mark. The tests of the method as it's run here weren't blind: the calculation, and our rules for which values count, were refined after results on those cases had been seen, though nothing was fitted to them. Formation energies were checked only for 8 interstitial 3d metals in Si, and were 0.43 eV (16%) from measured ones on average, and mostly too low.", "formation_energies": "They are VASP's, all lowered by 0.07 eV, which is our DFT code's difference from it on single points at a charge of 0, each with its own elements. That is because VASP's PAW files here are lighter."}, "values": {"host_band_gap_in_HSE06_eV": 3.14, "stable_charges": [2, 1, 0, -1], "transition_levels": [{"charges": "+2/+1", "above_valence_band_eV": 0.29, "below_conduction_band_eV": 2.85}, {"charges": "+1/0", "above_valence_band_eV": 0.92, "below_conduction_band_eV": 2.22}, {"charges": "0/-1", "above_valence_band_eV": 2.82, "below_conduction_band_eV": 0.31}], "formation_energy_with_fermi_level_at_valence_band_top_eV": {"+2": 2.94, "+1": 3.23, "0": 4.15, "-1": 6.97, "-2": 10.31, "-3": 14.13}, "formation_energy_with_fermi_level_in_mid_gap_eV": 4.15, "growth_for_these_energies": {"favours_the_defect": "most", "chemical_potentials_from_elements_at_0_K_eV": {"Ru": -0.73, "Si": -0.59}, "in_equilibrium_with": ["elemental C", "solid RuSi from the Materials Project"]}, "unpaired_electrons": {"+2": 2, "+1": 1, "0": 0, "-1": 1}, "capture_of_a_carrier": {"charge_before": 1, "captures": "electron", "zero_phonon_line_eV": 2.22, "relaxation_energy_eV": 0.25, "mean_phonon_energy_meV": 87, "huang_rhys_factor": 2.8, "classical_barrier_to_nonradiative_capture_eV": 3.98, "emission_peak_if_radiative_eV": 1.98, "emission_width_at_300_K_eV": 0.36}}, "bader_charges": {"method": "Bader's partition of r²SCAN's density in our DFT code, on VASP's structures and spins, in units of e. They are usually much smaller than formal charges.", "by_the_cell's_charge": {"+2": {"guest": 1.0, "atom_that_it_replaces": 2.89, "nearest_neighbours": [{"element": "C", "count": 4, "mean_charge": -2.14, "in_the_perfect_crystal": -2.89}]}, "+1": {"guest": 0.89, "atom_that_it_replaces": 2.89, "nearest_neighbours": [{"element": "C", "count": 4, "mean_charge": -2.25, "in_the_perfect_crystal": -2.89}]}, "0": {"guest": 0.76, "atom_that_it_replaces": 2.89, "nearest_neighbours": [{"element": "C", "count": 4, "mean_charge": -2.36, "in_the_perfect_crystal": -2.89}]}, "−1": {"guest": 0.66, "atom_that_it_replaces": 2.89, "nearest_neighbours": [{"element": "C", "count": 4, "mean_charge": -2.48, "in_the_perfect_crystal": -2.89}]}}}, "second_code": {"method": "Our DFT code repeated the stable states in r²SCAN as single points on VASP's structures and spins, with its own PAW files and its own energies of the elements. It then searched each for a lower electronic state, with the spin free and the atoms held. The structures, the band edges, any change in a larger supercell and any hydrogen-like estimate are taken from the first calculation, so those aren't checked.", "levels_above_valence_band": {"(+2/+1)": {"VASP_eV": 0.29, "dft_eV": 0.3, "difference_as_percent_of_the_gap": 0.3}, "(+1/0)": {"VASP_eV": 0.92, "dft_eV": 0.94, "difference_as_percent_of_the_gap": 0.7}, "(0/−1)": {"VASP_eV": 2.82, "dft_eV": 2.83, "difference_as_percent_of_the_gap": 0.1}}, "formation_energy_from_the_elements_in_mid_gap": {"VASP_eV": 4.08, "dft_eV": 4.01, "difference_as_percent": -1.7}, "search_by_charge": {"+2": "It found no state more than 0.05 eV lower.", "+1": "It found no state more than 0.05 eV lower.", "0": "It found no state more than 0.05 eV lower.", "−1": "It found no state more than 0.05 eV lower."}}, "g0w0": {"method": "Our DFT code ran G₀W₀ from r²SCAN, without spin–orbit coupling, on the host's own cell, with a k-mesh of 6×6×2, and on the defect's closed shells, with the supercell's 96 sites and one k-point. A closed shell's quasiparticle gives the level with the atoms held, and our own code corrects that for the cell's size, taking its charge as a point. VASP's energy of the relaxation that follows is added where an electron leaves, and subtracted where one arrives. A level that takes several electrons at once is the mean of its steps. These levels weren't converged in the cell's size or checked against measurements, and a d or f level can depend strongly on the functional from which G₀W₀ starts.", "host's_gap_eV": 3.47, "levels": {"(+1/0)": {"r²SCAN's_level_as_percent_of_HSE06's_gap": 29, "G₀W₀'s_level_above_its_valence_band_eV": 0.97, "as_percent_of_its_gap": 28, "steps": [{"from_charge": 0, "to_charge": 1, "G₀W₀'s_level_with_the_atoms_held_eV": 0.76, "r²SCAN's_relaxation_energy_eV": 0.22, "change_in_a_larger_supercell_eV": -0.01}]}, "(0/−1)": {"r²SCAN's_level_as_percent_of_HSE06's_gap": 90, "G₀W₀'s_level_above_its_valence_band_eV": 2.87, "as_percent_of_its_gap": 83, "steps": [{"from_charge": 0, "to_charge": -1, "G₀W₀'s_level_with_the_atoms_held_eV": 3.12, "r²SCAN's_relaxation_energy_eV": 0.24, "change_in_a_larger_supercell_eV": -0.02}]}}}}, "HSE06": {"method": {"name": "HSE06 supercell at one k-point, with the atoms relaxed from where r²SCAN left them after a search in PBEsol, and corrected for its size, with r²SCAN's changes of energy in a larger supercell of 184 atoms", "program": "Our DFT code, after the semilocal runs in VASP 6.6.1, with our own scripts for the search, the relaxations and the size correction", "known_error": "As it's run here, against 33 measured levels of 4d and 5d metals on a site (21 in Si or Ge), this method was 0.12 eV off on average, or 10% of the gap (32% at worst), and mostly too high, where guessing mid-gap is 26% off. Any that it didn't find in the gap (6) count as at its edge. That passed our mark. The tests of the method as it's run here weren't blind: the calculation, and our rules for which values count, were refined after results on those cases had been seen, though nothing was fitted to them."}, "values": {"host_band_gap_eV": 3.14, "stable_charges": [1, 0, -1], "transition_levels": [{"charges": "+1/0", "above_valence_band_eV": 0.71, "below_conduction_band_eV": 2.43}, {"charges": "0/-1", "above_valence_band_eV": 2.69, "below_conduction_band_eV": 0.45}], "capture_of_a_carrier": {"charge_before": 1, "captures": "electron", "zero_phonon_line_eV": 2.43, "relaxation_energy_eV": 0.25, "mean_phonon_energy_meV": 92, "huang_rhys_factor": 2.8, "classical_barrier_to_nonradiative_capture_eV": 4.66, "emission_peak_if_radiative_eV": 2.18, "emission_width_at_300_K_eV": 0.37}}}, "DD-RSH-CAM": {"method": {"name": "DD-RSH-CAM supercell at one k-point, with the atoms relaxed from where r²SCAN left them after a search in PBEsol, and corrected for its size, with r²SCAN's changes of energy in a larger supercell of 184 atoms", "program": "Our DFT code, after the semilocal runs in VASP 6.6.1, with our own scripts for the search, the relaxations and the size correction", "known_error": "As it's run here, against 31 measured levels of 4d and 5d metals on a site (21 in Si or Ge), this method was 0.17 eV off on average, or 13% of the gap (32% at worst), and mostly too high, where guessing mid-gap is 25% off. Any that it didn't find in the gap (6) count as at its edge. That passed our mark. It gave no value for 2 more. The tests of the method as it's run here weren't blind: the calculation, and our rules for which values count, were refined after results on those cases had been seen, though nothing was fitted to them."}, "values": {"host_band_gap_eV": 3.34, "stable_charges": [2, 1, 0, -1], "transition_levels": [{"charges": "+2/+1", "above_valence_band_eV": 0.09, "below_conduction_band_eV": 3.25}, {"charges": "+1/0", "above_valence_band_eV": 0.81, "below_conduction_band_eV": 2.52}, {"charges": "0/-1", "above_valence_band_eV": 2.83, "below_conduction_band_eV": 0.5}], "capture_of_a_carrier": {"charge_before": 1, "captures": "electron", "zero_phonon_line_eV": 2.52, "relaxation_energy_eV": 0.25, "mean_phonon_energy_meV": 92, "huang_rhys_factor": 2.7, "classical_barrier_to_nonradiative_capture_eV": 5.13, "emission_peak_if_radiative_eV": 2.27, "emission_width_at_300_K_eV": 0.37}}}}, "agreement": "The functionals r²SCAN, HSE06 and DD-RSH-CAM agree that this defect can turn positive (a donor level) or negative (an acceptor level), but not on its charges: in r²SCAN and DD-RSH-CAM it is stable at a charge of +2, +1, 0 and −1; in HSE06 at +1, 0 and −1. A level counts here however deep it is, and needn't dope the crystal. Of the levels that can be compared, (+1/0) differs most: r²SCAN, HSE06 and DD-RSH-CAM put it 29%, 23% and 24% of the way up their gaps, and differ by 6% of the gap. These results aren't independent: the hybrids start from r²SCAN's structures and spins, or from each other's, and try no other charge, and r²SCAN takes HSE06's band edges.", "formation_energy_from_the_elements_in_mid_gap": {"about": "The guest comes from its element at 0 K, and any atom that it replaces returns to its own, so no compound limits their chemical potentials. The Fermi level is in the middle of HSE06's gap, and each method has its own lowest charge there. The elements have r²SCAN's structures and magnetic orders in each method, but for weak moments and moves worth under 0.05 eV, and any change that r²SCAN found in a larger supercell is added in each. Unless it's noted otherwise, the r²SCAN and rev-vdW-DF2 values are VASP's, shifted by our DFT code's difference from it on single points in r²SCAN. The HSE06 value comes from the same code and supercells as its levels, with no dispersion forces. The rev-vdW-DF2 value comes from single points in VASP on r²SCAN's structures and spins, at each charge within 0.5 eV of the lowest in r²SCAN. HSE06's and rev-vdW-DF2's formation energies haven't been checked against measurements. HSE06's value rests on elemental Ru, and a hybrid is poorly suited to a metal with partly filled d bands.", "r²SCAN": {"program": "VASP, shifted towards our DFT code", "charge": 0, "energy_eV": 4.01}, "HSE06": {"program": "our DFT code", "charge": 0, "energy_eV": 3.8, "by_charge_with_fermi_level_at_valence_band_top_eV": {"+1": 3.09, "0": 3.8, "−1": 6.49}}, "rev-vdW-DF2": {"program": "VASP, shifted towards our DFT code", "charge": 0, "energy_eV": 4.09}, "agreement": {"on_the_sign": "they agree", "spread_eV": 0.29, "spread_as_percent_of_the_mean_size": 7}}, "explaining_quantities": {"about": "These are for the first supercell, and the charges that came out stable, except those whose energy is only an estimate. Each functional relaxes from the last one's structure, and stops once it's predicted to gain under 8 meV more (16 in r²SCAN, after its first step), so distances may be a few hundredths of an Å off its own minimum, or still the last one's. One k-point can split bonds that should be equal, by as much as 6% for a soft centre in a narrow gap, and so a splitting of that size doesn't show a real distortion. A guest's move off its site may be false too. Orbitals are Kohn–Sham ones at the supercell's one k-point, which misses the band edges, and count from that functional's own valence-band top with no correction for the cell's charge, so they aren't transition levels. The nearest atoms needn't all be bonded.", "host_band_edges_on_r²SCAN's_structure_with_the_mean_potentials_aligned": {"r²SCAN": {"valence_band_top_eV": 0.0, "conduction_band_bottom_eV": 2.61}, "HSE06": {"valence_band_top_eV": -0.48, "conduction_band_bottom_eV": 2.66}}, "host_static_permittivity_in_r²SCAN_principal_values": [9.8, 9.8, 10.4], "r²SCAN": {"moments_and_shares": "within VASP's atomic spheres", "nearest_atoms_of_the_replaced_atom_Å": {"C": [1.89, 1.89, 1.89, 1.89]}, "by_charge": {"+2": {"nearest_atoms_Å": {"C": [1.95, 1.95, 1.95, 1.95]}, "guest_off_its_site_Å": 0.01, "largest_move_of_a_host_atom_Å": 0.08, "the_cell's_moment_μB": 2, "moment_on_the_guest_μB": 1.17, "highest_filled_orbital": {"eV": -0.28, "percent_on_the_guest": 5}, "lowest_empty_orbital": {"eV": 0.28, "percent_on_the_guest": 66}}, "+1": {"nearest_atoms_Å": {"C": [1.97, 1.97, 1.97, 1.99]}, "guest_off_its_site_Å": 0.02, "largest_move_of_a_host_atom_Å": 0.1, "the_cell's_moment_μB": 1, "moment_on_the_guest_μB": 0.68, "highest_filled_orbital": {"eV": 0.3, "percent_on_the_guest": 68}, "lowest_empty_orbital": {"eV": 0.59, "percent_on_the_guest": 71}}, "0": {"nearest_atoms_Å": {"C": [1.99, 1.99, 2.0, 2.02]}, "guest_off_its_site_Å": 0.0, "largest_move_of_a_host_atom_Å": 0.12, "the_cell's_moment_μB": 0, "highest_filled_orbital": {"eV": 0.67, "percent_on_the_guest": 73}, "lowest_empty_orbital": {"eV": 2.29, "percent_on_the_guest": 58}}, "-1": {"nearest_atoms_Å": {"C": [2.02, 2.02, 2.02, 2.06]}, "guest_off_its_site_Å": 0.03, "largest_move_of_a_host_atom_Å": 0.18, "the_cell's_moment_μB": 1, "moment_on_the_guest_μB": 0.43, "highest_filled_orbital": {"eV": 2.11, "percent_on_the_guest": 58}, "lowest_empty_orbital": {"eV": 2.44, "percent_on_the_guest": 59}}}}, "HSE06": {"moments_and_shares": "Hirshfeld's and Voronoi's, in our DFT code", "nearest_atoms_of_the_replaced_atom_Å": {"C": [1.89, 1.89, 1.89, 1.89]}, "by_charge": {"+1": {"nearest_atoms_Å": {"C": [1.95, 1.95, 1.95, 1.97]}, "guest_off_its_site_Å": 0.02, "largest_move_of_a_host_atom_Å": 0.08, "the_cell's_moment_μB": 1, "moment_on_the_guest_μB": 0.68, "highest_filled_orbital": {"eV": -0.01, "percent_on_the_guest": 39}, "lowest_empty_orbital": {"eV": 1.42, "percent_on_the_guest": 54}}, "0": {"nearest_atoms_Å": {"C": [1.96, 1.97, 1.97, 1.99]}, "guest_off_its_site_Å": 0.01, "largest_move_of_a_host_atom_Å": 0.09, "the_cell's_moment_μB": 0, "highest_filled_orbital": {"eV": 0.37, "percent_on_the_guest": 48}, "lowest_empty_orbital": {"eV": 2.91, "percent_on_the_guest": 26}}, "-1": {"nearest_atoms_Å": {"C": [2.0, 2.0, 2.0, 2.05]}, "guest_off_its_site_Å": 0.02, "largest_move_of_a_host_atom_Å": 0.16, "the_cell's_moment_μB": 1, "moment_on_the_guest_μB": 0.44, "highest_filled_orbital": {"eV": 2.13, "percent_on_the_guest": 30}, "lowest_empty_orbital": {"eV": 3.08, "percent_on_the_guest": 27}}}}, "DD-RSH-CAM": {"moments_and_shares": "Hirshfeld's and Voronoi's, in our DFT code", "nearest_atoms_of_the_replaced_atom_Å": {"C": [1.89, 1.89, 1.89, 1.89]}, "by_charge": {"+2": {"nearest_atoms_Å": {"C": [1.93, 1.93, 1.93, 1.93]}, "guest_off_its_site_Å": 0.01, "largest_move_of_a_host_atom_Å": 0.06, "the_cell's_moment_μB": 2, "moment_on_the_guest_μB": 1.28, "highest_filled_orbital": {"eV": -0.31, "percent_on_the_guest": 1}, "lowest_empty_orbital": {"eV": 1.36, "percent_on_the_guest": 49}}, "+1": {"nearest_atoms_Å": {"C": [1.94, 1.95, 1.95, 1.96]}, "guest_off_its_site_Å": 0.02, "largest_move_of_a_host_atom_Å": 0.07, "the_cell's_moment_μB": 1, "moment_on_the_guest_μB": 0.74, "highest_filled_orbital": {"eV": -0.13, "percent_on_the_guest": 34}, "lowest_empty_orbital": {"eV": 1.85, "percent_on_the_guest": 54}}, "0": {"nearest_atoms_Å": {"C": [1.97, 1.97, 1.97, 2.0]}, "guest_off_its_site_Å": 0.01, "largest_move_of_a_host_atom_Å": 0.09, "the_cell's_moment_μB": 0, "highest_filled_orbital": {"eV": 0.2, "percent_on_the_guest": 42}, "lowest_empty_orbital": {"eV": 3.23, "percent_on_the_guest": 24}}, "-1": {"nearest_atoms_Å": {"C": [1.99, 2.0, 2.0, 2.05]}, "guest_off_its_site_Å": 0.02, "largest_move_of_a_host_atom_Å": 0.17, "the_cell's_moment_μB": 1, "moment_on_the_guest_μB": 0.47, "highest_filled_orbital": {"eV": 2.12, "percent_on_the_guest": 28}, "lowest_empty_orbital": {"eV": 3.39, "percent_on_the_guest": 25}}}}}, "structure": {"host": {"relaxed_in": "r²SCAN", "relaxed_by": "our DFT code", "cell": {"a": 3.078, "c": 10.077}, "sites": [["Si", "2a", 0, 0, 0], ["Si", "2b", "1/3", "2/3", 0.2501], ["C", "2a", 0, 0, 0.1874], ["C", "2b", "1/3", "2/3", 0.4381]], "starting_structure": "a calculated one from the Alexandria database"}, "defect_in_r²SCAN": {"supercell_vectors_Å": [[0.0, 0.0, 10.077], [9.233, 5.331, 0.0], [0.0, 10.662, 0.0]], "the_16_nearest_atoms_from_the_guest_by_charge_Å": {"+2": [["C", 1.59, 0.92, -0.65], ["C", 0.01, -1.84, -0.65], ["C", -1.59, 0.93, -0.65], ["C", 0.0, 0.0, 1.95], ["Si", -3.12, -0.02, 0.03], ["Si", -1.58, -2.69, 0.03], ["Si", -1.54, 0.89, -2.57], ["Si", 0.01, -1.78, -2.57], ["Si", -1.54, 2.72, 0.03], ["Si", 1.54, 2.72, 0.03], ["Si", 1.59, -2.69, 0.03], ["Si", 3.13, -0.02, 0.03], ["Si", 1.55, 0.89, -2.57], ["Si", -1.58, 0.92, 2.54], ["Si", 0.01, -1.83, 2.54], ["Si", 1.59, 0.92, 2.54]], "+1": [["C", 1.6, 0.93, -0.67], ["C", 0.03, -1.86, -0.64], ["C", -1.6, 0.96, -0.64], ["C", 0.0, 0.0, 1.99], ["Si", -3.1, -0.01, 0.01], ["Si", -1.56, -2.69, 0.02], ["Si", 0.01, -1.78, -2.55], ["Si", -1.54, 0.9, -2.55], ["Si", 3.12, 0.0, 0.02], ["Si", 1.56, 2.7, 0.03], ["Si", 1.57, 0.9, 2.54], ["Si", -1.57, 0.9, 2.55], ["Si", 0.0, -1.81, 2.55], ["Si", 1.59, -2.69, 0.03], ["Si", -1.54, 2.72, 0.03], ["Si", 1.56, 0.9, -2.56]], "0": [["C", 1.62, 0.94, -0.66], ["C", 0.0, -1.88, -0.67], ["C", -1.63, 0.94, -0.67], ["C", 0.0, 0.0, 2.02], ["Si", 0.0, -1.79, 2.54], ["Si", 1.55, 0.89, 2.54], ["Si", -1.55, 0.9, 2.54], ["Si", 1.55, 2.69, 0.01], ["Si", -3.11, 0.0, 0.0], ["Si", 3.11, 0.0, 0.01], ["Si", 1.55, -2.69, 0.0], ["Si", -1.55, 2.69, 0.0], ["Si", -1.55, -2.69, 0.01], ["Si", -1.55, 0.9, -2.54], ["Si", 0.0, -1.79, -2.54], ["Si", 1.55, 0.89, -2.54]], "-1": [["C", 0.0, -1.89, -0.71], ["C", 1.65, 0.95, -0.66], ["C", -1.64, 0.94, -0.71], ["C", 0.05, 0.03, 2.06], ["Si", 0.03, -1.75, 2.52], ["Si", -1.5, 0.9, 2.52], ["Si", -3.08, 0.01, -0.02], ["Si", -1.53, -2.68, -0.02], ["Si", 1.55, -2.67, -0.02], ["Si", -1.54, 2.68, -0.02], ["Si", 1.56, 0.9, -2.53], ["Si", 0.01, -1.77, -2.55], ["Si", -1.53, 0.89, -2.55], ["Si", 1.57, 2.68, 0.0], ["Si", 3.11, 0.02, 0.0], ["Si", 1.57, 0.91, 2.54]]}}}, "notes": {"on all the methods": ["Charges from +2 to −4 were calculated, in a supercell of 96 atoms whose images lie 10.1 Å apart. There, at one mean-value k-point, away from Γ, VASP relaxed 85 defect structures with PBEsol, and then, with r²SCAN, the best at each charge that the defect held. A relaxation stops, often at its first step in the second functional, once it is predicted to gain under 4 meV more in the first or 8 meV in the second (16 after its first step), and that gain is counted. One that runs out of steps may have up to 50 meV left. The size correction (after Kumagai and Oba) uses a static permittivity of 9.8 to 10.4 by axis. Of the structures in PBEsol, 20 began from random distortions on the reported site, at charges of +2, +1, 0, −1 and −2. Where PBEsol left other forms near the best there, the lowest few were relaxed in r²SCAN too. That stage found no clearly lower state that is counted. Each of two sites of Si had its own search through the charges. The numbers here are for the site Si2, on which the defect costs least in r²SCAN, to within 0.05 eV, at a charge of 0.", "The levels on the other site are only for information, and are from r²SCAN's energies in the first supercell, counted from HSE06's valence-band top. On Si1 it costs 0.05 eV more in mid-gap, and has (+2/+1) at 0.27 eV; (+1/0) at 0.96 eV; (0/−1) at 2.85 eV.", "Only the nearest neighbours are listed, so longer bonds may be left out.", "An element's sites are numbered in the order in which the structure lists them.", "Every value leaves out spin–orbit coupling, which in r²SCAN hardly changes the host's gap.", "The host was relaxed with its symmetry kept. On a coarser k-mesh that both codes took, VASP's gap with the supercell's PAW files differs from our DFT code's in HSE06 by +0.004 eV (+0.1%), and in DD-RSH-CAM by +0.027 eV (+0.8%).", "DD-RSH-CAM's share of exact exchange comes from the electronic permittivity in r²SCAN, and wasn't made self-consistent. Fitted to the screening in the random-phase approximation on r²SCAN's bands, its inverse range is 1.45 Å⁻¹.", "The search can still miss a lower structure. In 91 settled defects of a random sample, twelve further random starting structures at each charge that they held lowered the least energy at some Fermi level by over 0.1 eV in 11, in r²SCAN's first supercell. The median of those falls was 0.4 eV (17% of the gap), and the largest 1.9 eV. Counting unstable charges too, 27 of 424 states fell by over 0.1 eV. This record's values include no such further random structures.", "To scale any error here, 0.1 eV is 3.2% of this crystal's gap in HSE06. The tests and other runs of ours that the methods' notes cite mostly used earlier builds of the programs."], "on r²SCAN": ["Aligned by the mean electrostatic potential, HSE06's valence-band top lies 0.48 eV below r²SCAN's, and its conduction-band bottom 0.05 eV above r²SCAN's, whose gap is 2.61 eV with the supercell's settings. Unless it is said below, a deep level stays put while those edges move, so its depth changes by that edge's shift.", "With r²SCAN, VASP also relaxed the states that are stable or nearly so in a larger supercell, of 184 atoms whose images lie 13.0 Å apart, and corrected them likewise. That changed their energies by −0.07 eV at +2, −0.05 eV at +1, −0.05 eV at 0, −0.07 eV at −1 and −0.05 eV at −2. The results include those changes, while the structures and the relaxation that follows a capture are the first cell's. Any other charge takes the change of the nearest one that was repeated. Counting from the valence-band top, the first cell alone gave (+2/+1) at 0.27 eV; (+1/0) at 0.92 eV; (0/−1) at 2.84 eV.", "At a charge of −1, with one unpaired electron and 71% of the atoms' spin on one Ru, it has 4 C at 2.02 to 2.06 Å, where Si had 4 C at 1.89 Å. At a charge of 0, it has 4 C at 1.99 to 2.02 Å, where Si had 4 C at 1.89 Å. At a charge of +1, with one unpaired electron and 77% of the atoms' spin on one Ru, it has 4 C at 1.98 Å, where Si had 4 C at 1.89 Å. At a charge of +2, with two unpaired electrons and 71% of the atoms' spin on one Ru, it has 4 C at 1.95 Å, where Si had 4 C at 1.89 Å.", "At a charge of +1 the defect can capture an electron from the conduction-band bottom, which frees 2.22 eV. The atoms then move, by 0.5 amu^½ Å in mass-weighted distance, and give 0.25 eV to phonons, so the emission peaks at 1.98 eV. Of that relaxation, 0.10 eV is the correction for the cell's size, mostly for the ions' polarisation beyond it. The motion and its forces are only those within the cell. By the forces that set off that motion, the phonons' mean energy is 87 meV, and so the Huang–Rhys factor is 2.8. That makes the band 0.34 eV wide at half its height in the cold, and 0.36 eV at 300 K. The two states' parabolas cross 4.0 eV up, which is the classical barrier to capture without light. Any error in HSE06's gap passes into these energies. Stiff modes rule the phonons' mean energy, so the Huang–Rhys factor is a lower bound. This isn't the light of a transition within Ru's own d or f shells, which wasn't calculated. In our tests of an earlier version of this method in GaN, emission peaks were 0.15 to 0.9 eV too low, or 4 to 26% of its gap.", "Where Ru has a partly filled d or f shell, its levels are less sure, since r²SCAN misplaces such a shell. That near the valence-band top, and at so high a charge, (+2/+1) may not lie in the gap at all, given the error of the correction for the cell's size.", "With the Fermi level at the valence-band top, the formation energy is 18.60 eV at a charge of −4. By these runs that charge is never stable, and in a larger cell the defect may not keep it.", "The size correction reaches 1.6 eV in the first supercell, so the energy at a charge of −3 is less sure. The level (+2/+1) lies inside r²SCAN's own valence band, and would leave the gap if it moved with that edge to HSE06's. HSE06 often makes so wide a gap too narrow, by a few tenths of an eV or, in the widest, by over 2 eV, so levels may lie further from one edge or both than is given, and one just inside the true gap may be missed. The edges' error also passes into the formation energies of charged states, and of those with a shallow or localised carrier.", "The chemical potentials rest on energies at 0 K in r²SCAN, by our DFT code, of the elements, the host and any competing phases, each relaxed within its symmetry and searched for lower magnetic states in small cells. Those phases were picked from lists of known and predicted crystals by earlier calculations and learned potentials' estimates, so one may have been missed. Unmeasured cells that seem to be only the host with a little of the guest weren't counted."], "on HSE06": ["Our DFT code then relaxed the perfect cell and seven of the defect's structures in HSE06, on the same lattice. The perfect cell's atoms hardly moved. The valence-band top and the gap of 3.14 eV are HSE06's by our DFT code for the crystal's own cell, whose atoms were relaxed likewise, but on a k-mesh and with its symmetry kept. That hardly changed the gap.", "At each structure's end our DFT code searched for a lower electronic state, with the net spin free. The atoms were held in that search, so it can miss a state that is lower only once they have moved. For the states that count it found none more than 0.03 eV lower.", "With r²SCAN, VASP also relaxed the states that are stable or nearly so in a larger supercell, of 184 atoms whose images lie 13.0 Å apart, and corrected them likewise. That changed their energies by −0.07 eV at +2, −0.05 eV at +1, −0.05 eV at 0, −0.07 eV at −1 and −0.05 eV at −2. HSE06 wasn't run in that cell, and its energies at those charges are given the same changes. Any other charge takes the change of the nearest one that was repeated.", "As the Fermi level rises through the gap, the defect's charge goes from +1 to 0, then −1. (+1/0) lies 0.71 eV above the valence-band top and 2.43 eV below the conduction-band bottom. (0/−1) lies 2.69 eV above the valence-band top and 0.45 eV below the conduction-band bottom.", "Counting from the valence-band top, the study from r²SCAN's energies, in the same gap, has (+2/+1) at 0.29 eV; (+1/0) at 0.92 eV; (0/−1) at 2.82 eV.", "At a charge of −1, with one unpaired electron and 44% of the atoms' spin on one Ru, it has 4 C at 2.00 to 2.05 Å, where Si had 4 C at 1.89 Å. At a charge of 0, it has 4 C at 1.96 to 1.99 Å, where Si had 4 C at 1.89 Å. At a charge of +1, with one unpaired electron and 68% of the atoms' spin on one Ru, it has 4 C at 1.95 Å, where Si had 4 C at 1.89 Å.", "The defect's own relaxation in HSE06 gained 0.03 eV at +2, 0.03 eV at +1, 0.02 eV at 0, 0.01 eV at −1, 0.01 eV at −2, 0.01 eV at −3 and 0.03 eV at −4.", "At a charge of +1 the defect can capture an electron from the conduction-band bottom, which frees 2.43 eV. The atoms then move, by 0.5 amu^½ Å in mass-weighted distance, and give 0.25 eV to phonons, so the emission peaks at 2.18 eV. Of that relaxation, 0.10 eV is the correction for the cell's size, mostly for the ions' polarisation beyond it. The motion and its forces are only those within the cell. By the forces that set off that motion, the phonons' mean energy is 92 meV, and so the Huang–Rhys factor is 2.8. That makes the band 0.36 eV wide at half its height in the cold, and 0.37 eV at 300 K. The two states' parabolas cross 4.7 eV up, which is the classical barrier to capture without light. Any error in HSE06's gap passes into these energies. Stiff modes rule the phonons' mean energy, so the Huang–Rhys factor is a lower bound. This isn't the light of a transition within Ru's own d or f shells, which wasn't calculated. This hybrid's light, as it's calculated here, wasn't checked against measurement.", "Where Ru has a partly filled d or f shell, its levels are less sure, since its starting structures and spins come from semilocal functionals, and a hybrid too can misplace such a shell.", "HSE06 often makes so wide a gap too narrow, by a few tenths of an eV or, in the widest, by over 2 eV, so levels may lie further from one edge or both than is given, and one just inside the true gap may be missed."], "on DD-RSH-CAM": ["Our DFT code then relaxed the perfect cell and seven of the defect's structures in DD-RSH-CAM, on the same lattice. The perfect cell's atoms hardly moved. The valence-band top and the gap of 3.34 eV are DD-RSH-CAM's by our DFT code for the crystal's own cell, whose atoms were relaxed likewise, but on a k-mesh and with its symmetry kept. That hardly changed the gap. DD-RSH-CAM's share of exact exchange falls from 100% at short range to 15% at long range, which is the inverse of the crystal's electronic permittivity, and is half way between at 0.3 Å.", "At each structure's end our DFT code searched for a lower electronic state, with the net spin free. The atoms were held in that search, so it can miss a state that is lower only once they have moved. For the states that count it found none more than 0.03 eV lower.", "With r²SCAN, VASP also relaxed the states that are stable or nearly so in a larger supercell, of 184 atoms whose images lie 13.0 Å apart, and corrected them likewise. That changed their energies by −0.07 eV at +2, −0.05 eV at +1, −0.05 eV at 0, −0.07 eV at −1 and −0.05 eV at −2. DD-RSH-CAM wasn't run in that cell, and its energies at those charges are given the same changes. Any other charge takes the change of the nearest one that was repeated.", "As the Fermi level rises through the gap, the defect's charge goes from +2 to +1, then 0, then −1. (+2/+1) lies 0.09 eV above the valence-band top and 3.25 eV below the conduction-band bottom. (+1/0) lies 0.81 eV above the valence-band top and 2.52 eV below the conduction-band bottom. (0/−1) lies 2.83 eV above the valence-band top and 0.50 eV below the conduction-band bottom.", "Counting from the valence-band top, the study from r²SCAN's energies, in HSE06's gap of 3.1 eV, has (+2/+1) at 0.29 eV; (+1/0) at 0.92 eV; (0/−1) at 2.82 eV. That puts (+2/+1) 2.85 eV, (+1/0) 2.22 eV and (0/−1) 0.32 eV below HSE06's conduction-band bottom.", "At a charge of −1, with one unpaired electron and 47% of the atoms' spin on one Ru, it has 4 C at 1.99 to 2.05 Å, where Si had 4 C at 1.89 Å. At a charge of 0, it has 4 C at 1.97 to 2.00 Å, where Si had 4 C at 1.89 Å. At a charge of +1, with one unpaired electron and 73% of the atoms' spin on one Ru, it has 4 C at 1.95 Å, where Si had 4 C at 1.89 Å. At a charge of +2, with two unpaired electrons and 64% of the atoms' spin on one Ru, it has 4 C at 1.93 Å, where Si had 4 C at 1.89 Å.", "In DD-RSH-CAM some of the charge is in a band at a charge of −4, so that state is left out.", "The defect's own relaxation in DD-RSH-CAM gained 0.03 eV at +2, 0.03 eV at +1, 0.02 eV at 0, 0.02 eV at −1, 0.01 eV at −2 and 0.01 eV at −3.", "At a charge of +1 the defect can capture an electron from the conduction-band bottom, which frees 2.52 eV. The atoms then move, by 0.5 amu^½ Å in mass-weighted distance, and give 0.25 eV to phonons, so the emission peaks at 2.27 eV. Of that relaxation, 0.10 eV is the correction for the cell's size, mostly for the ions' polarisation beyond it. The motion and its forces are only those within the cell. By the forces that set off that motion, the phonons' mean energy is 92 meV, and so the Huang–Rhys factor is 2.7. That makes the band 0.36 eV wide at half its height in the cold, and 0.37 eV at 300 K. The two states' parabolas cross 5.1 eV up, which is the classical barrier to capture without light. Any error in DD-RSH-CAM's gap passes into these energies. Stiff modes rule the phonons' mean energy, so the Huang–Rhys factor is a lower bound. This isn't the light of a transition within Ru's own d or f shells, which wasn't calculated. This hybrid's light, as it's calculated here, wasn't checked against measurement.", "Where Ru has a partly filled d or f shell, its levels are less sure, since its starting structures and spins come from semilocal functionals, and a hybrid too can misplace such a shell. That near the valence-band top, and at so high a charge, (+2/+1) may not lie in the gap at all, given the error of the correction for the cell's size."]}, "run_times": ["HSE06 single point, with a search for lower states, in our DFT code (96 atoms): 147 s on 8 vCPUs (AMD EPYC).", "HSE06 relaxation, with a search for lower states, in our DFT code, 7 runs (96 atoms): 65 to 996 s each on 8 vCPUs (AMD EPYC, Intel Xeon).", "HSE06 band edges of the host in our DFT code, 2 runs (8 atoms): 6 to 9 s each on 16 vCPUs (AMD EPYC).", "HSE06 relaxation of the host's own cell in our DFT code (8 atoms): 11 s on 8 vCPUs (AMD EPYC).", "HSE06 relaxation, with a search for lower states, in our DFT code (96 atoms): 12 s on one H200.", "DD-RSH-CAM single point, with a search for lower states, in our DFT code (96 atoms): 237 s on 8 vCPUs (AMD EPYC).", "DD-RSH-CAM relaxation, with a search for lower states, in our DFT code, 3 runs (96 atoms): 75 to 2,188 s each on 8 vCPUs (AMD EPYC, Intel Xeon).", "DD-RSH-CAM band edges of the host in our DFT code, 2 runs (8 atoms): 7 to 9 s each on 16 vCPUs (AMD EPYC).", "DD-RSH-CAM relaxation of the host's own cell in our DFT code (8 atoms): 19 s on 8 vCPUs (AMD EPYC).", "DD-RSH-CAM relaxation, with a search for lower states, in our DFT code, 5 runs (96 atoms): 23 to 47 s each on one H200.", "HSE06 single point, with a search for lower states, in our DFT code (96 atoms): 12 s on one H200.", "DD-RSH-CAM single point, with a search for lower states, in our DFT code (96 atoms): 11 s on one H200.", "HSE06 single point of a reference in our DFT code, 2 runs (2 atoms): 7 to 122 s each on 8 vCPUs (AMD EPYC, Intel Xeon).", "r²SCAN single point, with a search for lower states, in our DFT code, 5 runs (96 atoms): 56 to 419 s each on 8 vCPUs (AMD EPYC, Intel Xeon).", "r²SCAN single point of a reference in our DFT code, 2 runs (2 atoms): 3 to 6 s each on 8 vCPUs (AMD EPYC).", "G₀W₀ of the host in our DFT code (8 atoms): 8 s on 16 vCPUs (AMD EPYC).", "G₀W₀ of a doped supercell in our DFT code (96 atoms): 47 s on 16 vCPUs (Intel Xeon)."]}